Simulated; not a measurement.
{"material": "amorphous Lu₀.₆Si₀.₄O₁.₇ on GaN", "family": "amorphous insulators on GaN and silicon carbide", "design": {"channel": "GaN", "host": "Lu", "guest": "Si", "share": 0.4, "nitrogen": 0}, "what": "one cell of amorphous Lu₀.₆Si₀.₄O₁.₇", "formula": "Lu24O68Si16", "method": "Quenched from the melt with the learned potential PET-MAD, which also gave the vibrations, and relaxed with its cell in r²SCAN (our DFT code). The gap with vibrations is from one snapshot, so its difference from the gap at rest is noisy. A gap is at Γ. It passes over one filled level for every 20 anions, and up to as many empty ones that are spread over fewer than ten atoms. The optical permittivity is from r²SCAN in VASP.", "check_against_measurements": {"summary": "Barriers for holes were compared with 18 photoemission values from three groups, mostly of simple oxides on GaN. A change of insulator within one group's values was 0.63 eV off, against 1.03 eV for predicting no change, but among the metal oxides alone it was hardly better than predicting no change. Barriers for electrons failed the same check (1.6 eV off, no better than no change), and oxynitrides, the interface's own dipole and the other properties are unchecked.", "properties": {"barrier for holes": {"bar": "missed, with an error in a change of 0.63 eV, where 0.5 was allowed and predicting no change gives 1.03", "least_change_taken_as_resolved": "0.65 eV"}}, "failed": {"barrier for electrons": "an error in a change of 1.63 eV, against a bar of 0.50 and 1.60 for predicting no change"}}, "known_limit": "Against 12 measured cases on GaN and SiC, ten of this method's conduction edges were within about 0.8 eV, as often high as low. MgO's was about 3 eV too low, and that of an oxide of Al and Ti 1.5 eV too high. So a change in the barrier for electrons between insulators was no better than predicting none.", "caveats": ["By our own rule, a cell is partly crystallised if its cations' strongest Bragg peak is over half a perfect crystal's. Glassy ones have 0.15 to 0.4 of it, and some lie between.", "The hybrid's gaps of these glasses can miss those of real films by about 2 eV either way. Silica's is 9.9 eV against a measured 8.9 (Afanas'ev and Stesmans, 2000), and MgO's barriers on GaN are 2.3 eV for holes and 0.1 for electrons, against a measured 1.2 and 2.8 (Supardan and colleagues, 2019)."], "quench_ps": 13.8, "partly_crystallised": false, "density_g_cm3": 6.418, "optical_permittivity_zz": 3.015, "gap_ev": {"r2scan": 4.381, "hse06": 5.537, "dielectric_dependent_pbe0": 7.064, "dielectric_dependent_pbe0_with_vibrations": 6.731}, "cations": {"Lu": {"anions_around": 6.25, "median_bond_angstrom": 2.254}, "Si": {"anions_around": 4.0, "median_bond_angstrom": 1.629}}, "largest_force_left_ev_angstrom": 0.048, "structure_from_learned_potential": {"lattice_angstrom": [[11.34, 0.0, 0.0], [0.0, 11.34, 0.0], [0.0, 0.0, 11.34]], "sites_fractional": [["O", 0.3876, 0.8031, 0.5803], ["O", 0.5797, 0.207, 0.6461], ["O", 0.1252, 0.7789, 0.4243], ["O", 0.221, 0.0638, 0.8427], ["O", 0.3016, 0.9773, 0.3954], ["O", 0.0063, 0.2343, 0.4749], ["Si", 0.7153, 0.0052, 0.1243], ["Si", 0.1414, 0.4477, 0.0283], ["Lu", 0.7547, 0.2941, 0.6467], ["O", 0.5066, 0.7269, 0.0426], ["Lu", 0.4921, 0.483, 0.5399], ["O", 0.7384, 0.1213, 0.046], ["O", 0.2203, 0.1567, 0.5341], ["Si", 0.7916, 0.137, 0.9136], ["Si", 0.361, 0.0735, 0.8274], ["O", 0.8589, 0.8801, 0.6814], ["Lu", 0.9881, 0.4585, 0.4134], ["Si", 0.5843, 0.554, 0.2434], ["O", 0.1719, 0.3304, 0.9411], ["O", 0.1241, 0.5671, 0.3198], ["Lu", 0.6833, 0.5757, 0.7763], ["Lu", 0.3625, 0.5964, 0.0358], ["Lu", 0.5209, 0.2157, 0.2677], ["O", 0.4451, 0.5459, 0.219], ["O", 0.8512, 0.398, 0.2794], ["O", 0.8767, 0.1447, 0.3011], ["Lu", 0.8329, 0.7685, 0.226], ["O", 0.7293, 0.8617, 0.3759], ["O", 0.3513, 0.5624, 0.4536], ["O", 0.6315, 0.4752, 0.3579], ["Lu", 0.1479, 0.9663, 0.5157], ["O", 0.4091, 0.063, 0.6939], ["O", 0.057, 0.5385, 0.7898], ["O", 0.4242, 0.032, 0.2173], ["Si", 0.1338, 0.2693, 0.5442], ["O", 0.6212, 0.4602, 0.9107], ["Lu", 0.9153, 0.2887, 0.1291], ["O", 0.0873, 0.044, 0.3533], ["O", 0.8512, 0.431, 0.7388], ["Lu", 0.8429, 0.826, 0.8567], ["O", 0.0193, 0.8176, 0.9164], ["O", 0.1198, 0.3068, 0.682], ["O", 0.1844, 0.5655, 0.9574], ["Si", 0.7438, 0.3785, 0.3725], ["Lu", 0.2352, 0.0998, 0.246], ["Lu", 0.2543, 0.6856, 0.5502], ["Lu", 0.3554, 0.3036, 0.0335], ["O", 0.4951, 0.8511, 0.3374], ["O", 0.3893, 0.4478, 0.913], ["O", 0.3388, 0.2539, 0.2177], ["Si", 0.0632, 0.6951, 0.3261], ["O", 0.6236, 0.9105, 0.0583], ["Lu", 0.9488, 0.7561, 0.5636], ["Si", 0.6385, 0.7699, 0.009], ["O", 0.4054, 0.2024, 0.8807], ["O", 0.2275, 0.9974, 0.0968], ["O", 0.0066, 0.0719, 0.6835], ["O", 0.8114, 0.4008, 0.4954], ["O", 0.0775, 0.2378, 0.2448], ["O", 0.658, 0.5149, 0.1306], ["O", 0.3872, 0.3676, 0.6637], ["O", 0.8365, 0.9384, 0.1556], ["Lu", 0.2423, 0.4422, 0.7776], ["Lu", 0.415, 0.1978, 0.556], ["O", 0.8627, 0.6584, 0.7341], ["O", 0.2525, 0.4491, 0.1246], ["O", 0.1111, 0.7972, 0.6493], ["O", 0.1668, 0.3816, 0.4618], ["O", 0.015, 0.4353, 0.0831], ["Si", 0.8976, 0.0046, 0.6226], ["O", 0.5128, 0.0764, 0.4257], ["Lu", 0.1149, 0.8574, 0.0654], ["Si", 0.6122, 0.7811, 0.3765], ["O", 0.7745, 0.3435, 0.0348], ["O", 0.5292, 0.6416, 0.688], ["Si", 0.6507, 0.4038, 0.0396], ["O", 0.7068, 0.2144, 0.8271], ["O", 0.5987, 0.8764, 0.6483], ["O", 0.6479, 0.0602, 0.236], ["O", 0.0325, 0.7619, 0.2029], ["Si", 0.436, 0.9793, 0.3521], ["O", 0.5855, 0.705, 0.4919], ["O", 0.9287, 0.1768, 0.934], ["Lu", 0.4042, 0.9063, 0.0584], ["O", 0.6414, 0.686, 0.2713], ["Si", 0.0087, 0.1619, 0.3455], ["O", 0.7823, 0.089, 0.5952], ["O", 0.6791, 0.2519, 0.3765], ["O", 0.9873, 0.5582, 0.5742], ["O", 0.9476, 0.9487, 0.4986], ["O", 0.2708, 0.6124, 0.7182], ["Lu", 0.1453, 0.7054, 0.8226], ["Lu", 0.0807, 0.1785, 0.8213], ["Si", 0.9418, 0.5347, 0.7104], ["Lu", 0.7406, 0.0616, 0.3983], ["O", 0.5438, 0.317, 0.091], ["Lu", 0.2972, 0.4377, 0.3225], ["O", 0.2701, 0.7715, 0.0103], ["O", 0.7655, 0.7275, 0.0588], ["O", 0.4452, 0.9798, 0.8972], ["O", 0.6638, 0.7531, 0.8692], ["O", 0.7732, 0.0048, 0.8558], ["Si", 0.5198, 0.7646, 0.6142], ["Lu", 0.5219, 0.3333, 0.7971], ["O", 0.9267, 0.6701, 0.3756], ["Lu", 0.6094, 0.0375, 0.7324], ["O", 0.6269, 0.4312, 0.6676], ["O", 0.4404, 0.3316, 0.4168]]}, "structure_after_r2scan": {"lattice_angstrom": [[11.324, 0.239, -0.186], [0.239, 11.522, -0.549], [-0.186, -0.549, 11.409]], "sites_fractional": [["O", 0.4079, 0.803, 0.6364], ["O", 0.5918, 0.1998, 0.6251], ["O", 0.1662, 0.7819, 0.4389], ["O", 0.2056, 0.0774, 0.7582], ["O", 0.3109, 0.9754, 0.3654], ["O", 0.0116, 0.2238, 0.4717], ["Si", 0.7425, 0.9939, 0.1071], ["Si", 0.1326, 0.4541, 0.0396], ["Lu", 0.7672, 0.2748, 0.6586], ["O", 0.4919, 0.7515, 0.0357], ["Lu", 0.5087, 0.4628, 0.5461], ["O", 0.771, 0.1154, 0.0528], ["O", 0.2328, 0.1637, 0.5063], ["Si", 0.7936, 0.1469, 0.9174], ["Si", 0.3468, 0.077, 0.7908], ["O", 0.868, 0.8887, 0.6801], ["Lu", 0.004, 0.4751, 0.3879], ["Si", 0.5801, 0.5544, 0.2737], ["O", 0.1582, 0.3392, 0.9392], ["O", 0.1468, 0.5721, 0.3225], ["Lu", 0.6988, 0.5563, 0.785], ["Lu", 0.3465, 0.6042, 0.0407], ["Lu", 0.5098, 0.2059, 0.2379], ["O", 0.4403, 0.5558, 0.2407], ["O", 0.8518, 0.3965, 0.2961], ["O", 0.8689, 0.1146, 0.3148], ["Lu", 0.853, 0.7833, 0.2457], ["O", 0.7409, 0.8751, 0.3716], ["O", 0.36, 0.5533, 0.4827], ["O", 0.6268, 0.4649, 0.3746], ["Lu", 0.174, 0.9733, 0.4939], ["O", 0.4273, 0.0617, 0.674], ["O", 0.0643, 0.5345, 0.7688], ["O", 0.4168, 0.0246, 0.1872], ["Si", 0.1379, 0.2733, 0.5277], ["O", 0.6148, 0.4604, 0.9241], ["Lu", 0.9163, 0.2906, 0.1239], ["O", 0.0898, 0.0309, 0.3389], ["O", 0.8574, 0.4341, 0.7353], ["Lu", 0.807, 0.833, 0.8431], ["O", 0.9857, 0.8143, 0.9206], ["O", 0.1263, 0.3108, 0.6676], ["O", 0.1575, 0.569, 0.9758], ["Si", 0.7373, 0.3623, 0.3673], ["Lu", 0.2267, 0.105, 0.2354], ["Lu", 0.2786, 0.6877, 0.5949], ["Lu", 0.3445, 0.3063, 0.0233], ["O", 0.5097, 0.8528, 0.3128], ["O", 0.3795, 0.4487, 0.9192], ["O", 0.3256, 0.2522, 0.1987], ["Si", 0.0938, 0.705, 0.3365], ["O", 0.6705, 0.9041, 0.0092], ["Lu", 0.9602, 0.7532, 0.5772], ["Si", 0.635, 0.7659, 0.0291], ["O", 0.3814, 0.2066, 0.8576], ["O", 0.193, 0.0055, 0.0804], ["O", 0.9371, 0.1306, 0.6944], ["O", 0.7764, 0.3389, 0.4977], ["O", 0.0559, 0.217, 0.2424], ["O", 0.6469, 0.5109, 0.1551], ["O", 0.3912, 0.3632, 0.6594], ["O", 0.8695, 0.9247, 0.137], ["Lu", 0.2458, 0.4428, 0.7738], ["Lu", 0.4228, 0.1983, 0.5419], ["O", 0.8622, 0.6584, 0.7266], ["O", 0.2544, 0.4573, 0.1257], ["O", 0.1143, 0.7614, 0.6708], ["O", 0.1632, 0.3788, 0.4471], ["O", 0.0164, 0.4375, 0.1097], ["Si", 0.8954, 0.0093, 0.6237], ["O", 0.5127, 0.0812, 0.3934], ["Lu", 0.0669, 0.8764, 0.0776], ["Si", 0.6219, 0.8045, 0.3883], ["O", 0.7616, 0.3373, 0.0445], ["O", 0.5808, 0.636, 0.6503], ["Si", 0.6385, 0.406, 0.0493], ["O", 0.6915, 0.2133, 0.8364], ["O", 0.6215, 0.8565, 0.744], ["O", 0.6533, 0.0308, 0.2107], ["O", 0.0571, 0.7673, 0.2182], ["Si", 0.4414, 0.977, 0.3173], ["O", 0.5996, 0.823, 0.5256], ["O", 0.9276, 0.1978, 0.9336], ["Lu", 0.3626, 0.9073, 0.0276], ["O", 0.6384, 0.6695, 0.3418], ["Si", 0.0003, 0.1452, 0.3438], ["O", 0.7655, 0.0572, 0.5748], ["O", 0.6757, 0.2484, 0.3071], ["O", 0.9648, 0.5429, 0.5582], ["O", 0.9903, 0.9524, 0.5289], ["O", 0.2866, 0.614, 0.7581], ["Lu", 0.13, 0.7017, 0.845], ["Lu", 0.0727, 0.204, 0.8061], ["Si", 0.9411, 0.5335, 0.6973], ["Lu", 0.715, 0.0772, 0.3891], ["O", 0.5317, 0.3178, 0.0793], ["Lu", 0.3077, 0.4446, 0.3267], ["O", 0.2386, 0.7729, 0.0079], ["O", 0.7129, 0.7345, 0.1415], ["O", 0.3897, 0.9834, 0.88], ["O", 0.6949, 0.7008, 0.9129], ["O", 0.7803, 0.0201, 0.8442], ["Si", 0.5479, 0.7755, 0.6455], ["Lu", 0.5206, 0.3302, 0.8048], ["O", 0.9571, 0.6841, 0.3828], ["Lu", 0.6268, 0.0406, 0.7132], ["O", 0.6254, 0.4126, 0.6893], ["O", 0.4436, 0.3213, 0.4057]]}, "run_times": ["r²SCAN and HSE06 on the channel's crystal in our DFT code (4 atoms): 11 s on 16 vCPUs (Intel Xeon).", "melt, quench and vibrations of the glass with PET-MAD, 6 runs (108 atoms): 1,813 to 1,977 s each on 4 vCPUs (AMD EPYC, Intel Xeon).", "r²SCAN relaxation of the glass in our DFT code, 6 runs (108 atoms): 291 to 791 s each on 16 vCPUs (AMD EPYC).", "levels of the glass in our DFT code, once with HSE06 and twice with dielectric-dependent PBE0, 6 runs (108 atoms): 370 to 721 s each on 16 vCPUs (AMD EPYC, Intel Xeon).", "melt and quench of the insulator on the channel with PET-MAD, 10 runs (285 atoms): 726 to 1,690 s each on 16 vCPUs (AMD EPYC, Intel Xeon).", "r²SCAN relaxation of the stack in our DFT code, 10 runs (375 atoms): 449 to 918 s each on 16 vCPUs (AMD EPYC, Intel Xeon)."]}